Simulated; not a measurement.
{"formula": "AgIrS2", "space_group": "P2_1/m", "property": "elastic stiffness", "method": {"name": "r²SCAN, from the stresses under strains of about 1% with the atoms relaxed, at 0 K", "program": "dft", "known_error": "In our tests of r²SCAN on semiconductors and insulators without moments, the bulk modulus was typically 6% from the measured one (167 crystals), and the shear modulus 4%, mostly too high (57)."}, "notes": ["The constants are the independent ones, in Voigt's notation, with x along a and y in the plane of a and b.", "The first three moduli are a polycrystal's, as Hill's means of Reuss's and Voigt's bounds, and they give the sound speeds and the Debye temperature. The hydrostatic bulk modulus is a single crystal's, in the limit of zero pressure. The minimum conductivity is Cahill's estimate of what vibrations alone would carry in the same solid fully disordered, at high temperature, and isn't the crystal's.", "An elastically stable crystal can still have unstable vibrations.", "The values leave out spin–orbit coupling.", "The remaining notes are on the crystal's structure and ground state.", "r²SCAN puts Cu's and Ag's filled d levels too high, so such a compound's gap is typically 0.6 to 1.1 eV too narrow, and can close."], "caution": "Some of these results are doubtful; see the notes after them.", "values": {"bulk_modulus_GPa": 109, "shear_modulus_GPa": 29.1, "young_modulus_GPa": 80.3, "poisson_ratio": 0.38, "elastically_stable": true, "elastic_constants_GPa": {"C11": 165, "C12": 63.9, "C13": 73.8, "C22": 164, "C23": 73.2, "C33": 247, "C44": 10.0, "C55": 10.2, "C66": 51.1, "C15": 1.2, "C25": -1.3, "C35": 0.2, "C46": -1.3}, "density_g_per_cm3": 7.71, "hydrostatic_bulk_modulus_GPa": 106, "bulk_modulus_bounds_GPa": [106, 111], "shear_modulus_bounds_GPa": [19.7, 38.6], "universal_anisotropy_index": 4.8, "bulk_over_shear_modulus": 3.73, "young_moduli_along_x_y_z_GPa": [130, 130, 200], "linear_compressibilities_along_x_y_z_per_TPa": [3.78, 3.83, 1.78], "longitudinal_sound_speed_km_per_s": 4.37, "transverse_sound_speed_km_per_s": 1.94, "mean_sound_speed_km_per_s": 2.19, "debye_temperature_K": 242, "minimum_lattice_thermal_conductivity_W_per_m_K": 0.63}, "structure": {"cell": {"a": 6.188, "b": 3.571, "c": 7.393, "beta": 106.18}, "sites": [["Ag", "2e", 0.2234, 0.25, 0.0012], ["Ir", "2e", 0.7499, 0.25, 0.4969], ["S", "2e", 0.1352, 0.25, 0.6661], ["S", "2e", 0.3588, 0.25, 0.3362]], "relaxed_in": "r²SCAN", "starting_structure": "a calculated one from the Alexandria database"}, "ground_state": {"method": "r²SCAN", "program": "dft", "energy_above_hull_meV_per_atom": 0, "magnetic_order": "none"}, "notes_on_the_results": {"notes": ["The crystal is so anisotropic that its polycrystal's shear modulus, and what follows from that, is only a rough guide."]}, "run_times": {"this_property": ["r²SCAN relaxation in a fixed cell for the elastic constants, 9 runs (8 atoms, 120 k-points): from 7 s (1 step) to 12 s (5 steps) on 16 vCPUs (AMD EPYC), summing to 87 s."]}}